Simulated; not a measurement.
{"step": "Al(N(CH3)2)2Cl* → Al(N(CH3)2)2* + Cl*", "face": "RuAl(100)", "about": "Part of a network of reactions for the thermal atomic layer deposition of RuAl on itself. The slab was cut from the crystal at rev-vdW-DF2's lattice (a = 2.993 Å), and is 8.8 Å thick, with its lowest 57% of atoms held and Al outermost. In rev-vdW-DF2 it had the lowest surface energy of 8 endings of 5 low-index faces that aren't polar, each in its smallest cell, at chemical potentials midway between those of the film's equilibria with its two neighbouring solids. In rev-vdW-DF2's tests of this slab with Cl, CO and an adatom, a finer k-mesh than the energies' moved an energy of adsorption by up to 0.02 eV (0.9%), a wider cell (where the site was the same) by 0.02 eV (0.9%), and more held layers by 0.02 eV (1.2%), where the percentages are of those energies' mean size.", "method": "Plane-wave PAW DFT in our DFT code. rev-vdW-DF2 made the structures and vibrations, from starts that learned potentials proposed, and r²SCAN+rVV10, optB88-vdW and RPBE are single points on those structures. optB88-vdW is close kin to rev-vdW-DF2, so their agreement shows little, and RPBE has no dispersion, so it binds large fragments too weakly. A star marks what is adsorbed. Each fragment is alone in its cell on a clean face, where a film that grows is crowded and rough. Energies are electronic, with no zero-point energy unless they say so. The slab is Al48Ru36, with its lowest 48 atoms held, in a cell of 1.07 nm² by 27.5 Å, with a dipole correction. Its k-mesh is 2×2 shifted for structures and 3×3 for energies, which are extrapolated from a Gaussian smearing of 0.2 eV. Each energy had a search for lower electronic states. rev-vdW-DF2's also tested for a magnet, and the other methods have spin only where it found one. Wavenumbers are with the slab held still, so by the reduced mass the stretch of a bond to one of its atoms is too low, by up to about half where that atom is much the lighter. Reactants and products are each at their lowest found, and apart, from runs that aren't among those timed here. Free molecules and solids were relaxed in rev-vdW-DF2 too, in cells and meshes of their own, and each method has one cutoff for them and the slab. Atoms count as bonded within 1.22 times the sum of their covalent radii plus 0.1 Å, and hollows of different stacking aren't told apart.", "search": "The learned potential PET-MAD began 18 scans and 40 guesses with the bonds half made, and refined the lowest, which it also tried at 24 other places. Another learned potential climbed from 32 copies of the lowest tops. DFT tried 2 of the lowest paths, and a lower one may exist. Moves between sites and conformers are taken to be faster than the step. One calculator jumped between all these structures, which is the likely cause of any warning on its trajectory's energy.", "known_errors": ["Against 15 barriers of small molecules on Ru, Rh, Ir and NiAl, derived from measurements (three are those of functionals that match molecular beams, one of them RPBE), the mean absolute error was 0.41 eV (46% of the mean size) in rev-vdW-DF2, 0.50 (55%) in r²SCAN+rVV10, 0.35 (39%) in optB88-vdW and 0.16 (18%) in RPBE. On average rev-vdW-DF2 put the 7 from the gas 0.56 eV (77%) too low, the 5 splittings on the surface 0.29 eV (31%) too low and the 3 recombinations 0.28 eV (22%) too high. In rev-vdW-DF2, 29 differences between them of over 0.2 eV (0.87 on average) were 58% off, and 86% had the right sign. So rev-vdW-DF2 missed our pass mark (0.2 eV and 25%, with differences under 50% off and 85% right in sign). RPBE met it. Trends between faces are barely tested. No measured case had a halogen, a precursor or a large ligand, or was on Mo or a silicide.", "In all 26 whole reactions that were checked against tabulated enthalpies (of metal halides, carbonyls and RuO₄), all four methods put the way from the gaseous precursor to the film too far uphill, by a mean 1.6 to 1.9 eV a molecule (47% to 57% of the mean size). Their spread doesn't show this error, and how it's shared among the steps is unknown.", "A random 162 steps were searched again on PET-MAD alone, about three times as hard and from another seed. In rev-vdW-DF2 its top was over 0.1 eV lower (about 14% of a typical barrier) in 24, and that much higher in 11. Only 10 of the lower ones were converged saddles that lead to the products, and those were at most 0.5 eV lower.", "As a test of the program alone, VASP made r²SCAN+rVV10 single points on the same structures for 1099 steps of smaller fragments without spin. Its barriers differed from our DFT code's by a mean 0.004 eV (0.6% of their mean size), and by at most 0.03."], "outcome": "The top is a saddle that was converged on DFT's forces, with a negative curvature along its mode. DFT relaxations from its two sides gave the structures before and after it. Those could stop at 0.05 eV/Å, so either may be a shelf and no true minimum.", "top_above_the_reactants_eV": {"rev-vdW-DF2": 0.69, "r²SCAN+rVV10": 0.84, "optB88-vdW": 0.71, "RPBE": 0.57, "range": "0.27 eV, 38% of their mean size (0.15 eV without RPBE)"}, "top_above_the_free_molecule_eV": {"rev-vdW-DF2": -2.5, "r²SCAN+rVV10": -2.53, "optB88-vdW": -2.55, "RPBE": -1.02, "range": "1.53 eV, 71% of their mean size (0.05 eV without RPBE)", "signs": "agree"}, "reaction_energy_eV": {"rev-vdW-DF2": 0.55, "r²SCAN+rVV10": 0.76, "optB88-vdW": 0.57, "RPBE": 0.31, "range": "0.45 eV, 82% of their mean size (0.21 eV without RPBE)", "signs": "agree"}, "rates": {"about": "By transition-state theory, at kT/h over the highest in free energy of the top and the two sides, with no tunnelling, diffusion or count of equivalent paths. Where two fragments meet, a constant is per site, and is to be multiplied by both coverages. The adsorbate's atoms vibrate harmonically on a rigid slab, with imaginary modes and those under 50 cm⁻¹ raised to that, which understates the entropy of what is loosely bound.", "°C": [200, 300, 400], "forward": {"rev-vdW-DF2_zero_point_change_to_the_top_eV": -0.04, "rev-vdW-DF2_prefactor_over_the_top_at_300_°C_per_s": "1.3e+13", "log10_rate_constant_per_s": {"rev-vdW-DF2": [6.2, 7.4, 8.3], "r²SCAN+rVV10": [4.6, 6.1, 7.2], "optB88-vdW": [5.9, 7.2, 8.1], "RPBE": [7.4, 8.5, 9.2], "range": [2.8, 2.4, 2.0], "range_without_RPBE": [1.6, 1.3, 1.1]}}, "backward": {"rev-vdW-DF2_zero_point_change_to_the_top_eV": 0.0, "rev-vdW-DF2_prefactor_over_the_top_at_300_°C_per_s": "1.5e+12", "log10_rate_constant_per_s": {"rev-vdW-DF2": [10.7, 11.0, 11.2], "r²SCAN+rVV10": [11.3, 11.5, 11.6], "optB88-vdW": [10.6, 10.9, 11.1], "RPBE": [9.4, 9.9, 10.2], "range": [1.9, 1.6, 1.4], "range_without_RPBE": [0.7, 0.6, 0.5]}}, "from_the_gas": {"about": "Of an ideal gas that is trapped at every collision, and then either leaves or takes this step, on 15 sites a nm².", "collisions_per_site_and_s_at_10_Pa": [6600.0, 6000.0, 5500.0], "log10_chance_per_collision": {"rev-vdW-DF2": [0.0, 0.0, 0.0], "r²SCAN+rVV10": [0.0, 0.0, 0.0], "optB88-vdW": [0.0, 0.0, 0.0], "RPBE": [0.0, 0.0, -0.2], "range": [0.0, 0.0, 0.2], "range_without_RPBE": [0.0, 0.0, 0.0]}}}, "in_rev-vdW-DF2": {"apart": {"Al(N(CH3)2)2Cl*": "Al to 4 Al and 1 Ru; N to 1 Al (×2)", "Al(N(CH3)2)2*": "Al to 4 Al and 1 Ru; N to 1 Al (×2)", "Cl*": "Cl to 1 Al"}, "along_the_path": {"before": {"eV_against_the_top_on_the_structures_mesh": -0.68, "parting_Al1–Cl20_Å": 2.33, "bonded": "Al to 4 Al and 1 Ru; N to 1 Al (×2); Cl to 1 Al"}, "top": {"eV_against_the_top_on_the_structures_mesh": 0.0, "parting_Al1–Cl20_Å": 3.69, "bonded": "Al to 4 Al and 1 Ru; N to 1 Al (×2); Cl to 2 Al"}, "after": {"eV_against_the_top_on_the_structures_mesh": -0.3, "parting_Al1–Cl20_Å": 5.27, "bonded": "Al to 4 Al and 1 Ru; N to 1 Al (×2); Cl to 1 Al"}}, "at_the_top": {"bonds_to_the_slab_Å": {"Al1–Ru(s)": [2.4], "Al1–Al(s)": [2.64, 2.68, 2.75, 2.79], "N6–Al(s)": [2.15], "N15–Al(s)": [2.15], "Cl20–Al(s)": [2.55, 2.63]}, "own_bonds_Å": {"Al1–N6": 1.93, "C2–N6": 1.48, "N6–C7": 1.48, "Al1–N15": 1.92, "C11–N15": 1.48, "N15–C16": 1.48}, "bader_charge_e": -0.68, "bader_charges_e": {"Al1": 1.99, "C2": 0.29, "N6": -1.49, "C7": 0.29, "C11": 0.29, "N15": -1.49, "C16": 0.29, "Cl20": -0.86}, "work_function_eV": {"clean": 3.36, "with_it": 2.94}, "d_band_centre_of_the_bonded_atoms_when_clean_eV": -1.24, "largest_move_of_a_slab_atom_Å": 0.42, "wavenumbers_cm-1": "57i 79 84 99 107 122 136 157 174 190 196 208 240 241 245 248 271 285 345 382 407 418 515 571 897 897 1019 1021 1073 1075 1092 1098 1131 1134 1207 1210 1382 1382 1407 1408 1413 1416 1429 1432 1435 1436 1449 1452 2874 2881 2883 2886 2929 2932 2936 2938 2957 2980 3004 3050", "structure_Å": "Al1 0.00 0.00 1.56; C2 1.24 -2.34 3.08; H3 1.23 -1.97 4.11; H4 2.20 -2.08 2.63; H5 1.15 -3.45 3.11; N6 0.12 -1.78 2.29; C7 -1.13 -2.23 2.93; H8 -2.01 -1.83 2.40; H9 -1.17 -1.91 3.98; H10 -1.21 -3.34 2.89; C11 -1.63 1.91 3.06; H12 -1.90 2.98 3.12; H13 -2.46 1.39 2.54; H14 -1.55 1.52 4.09; N15 -0.37 1.73 2.31; C16 0.71 2.43 3.04; H17 1.67 2.28 2.53; H18 0.50 3.51 3.09; H19 0.81 2.05 4.07; Cl20 3.63 -0.11 2.24; Ru(s) -0.02 0.04 -0.84; Al(s) 0.36 -2.23 0.20; Al(s) -0.49 2.27 0.23; Al(s) 2.26 0.47 0.07; Al(s) -2.28 -0.40 -0.01; Al(s) 4.46 -1.16 0.07"}}, "notes": ["No barrier was sought between the gas and its adsorbed state."], "run_times": ["a search for a fragment's poses with the learned potential PET-MAD (104 atoms): 609 s on 16 vCPUs (AMD EPYC).", "a search for a step's saddles with the learned potential PET-MAD (104 atoms): 881 s on 16 vCPUs (Intel Xeon).", "rev-vdW-DF2 search for a saddle and its ends in our DFT code, with the learned potential PET-MAD choosing the steps (104 atoms): 760 s on 16 vCPUs (Intel Xeon).", "rev-vdW-DF2 relaxation of a slab in our DFT code (84 atoms): 28 s on 16 vCPUs (AMD EPYC).", "rev-vdW-DF2 single point on a slab in our DFT code, with a search for lower electronic states, 3 runs (84 to 104 atoms): 16 to 372 s each on 16 vCPUs (AMD EPYC).", "r²SCAN+rVV10 single point on a slab in our DFT code, with a search for lower electronic states, 2 runs (84 to 104 atoms): 105 to 405 s each on 16 vCPUs (AMD EPYC, Intel Xeon).", "optB88-vdW single point on a slab in our DFT code, with a search for lower electronic states, 2 runs (84 to 104 atoms): 30 to 171 s each on 16 vCPUs (AMD EPYC, Intel Xeon).", "RPBE single point on a slab in our DFT code, with a search for lower electronic states, 2 runs (84 to 104 atoms): 25 to 37 s each on 16 vCPUs (AMD EPYC).", "searches for saddles and their ends with a learned potential, and not DFT (104 atoms): 50 s on one shared H100.", "rev-vdW-DF2 force constants of an adsorbate by finite differences in our DFT code, 4 runs (104 atoms): 351 to 827 s each on 16 vCPUs (AMD EPYC, Intel Xeon)."]}